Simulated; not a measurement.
{"formula": "KCdCl3", "space_group": "Pnma", "property": "band gap", "method": {"name": "HSE06, without phonons or spin–orbit coupling, but for the values that name the coupling", "program": "dft", "known_error": "In our tests on ten ionic halides to which it gave 4 to 6 eV, HSE06 was 1.1 to 2.6 eV narrower than the measured band gap."}, "notes": ["HSE06's band edges were sought on its k-mesh, at points where the ground state's bands lie at or near their edges, and where its own levels pointed to a narrower gap. So a place that symmetry doesn't fix is usually taken from those bands, and is only rough.", "Coordinates of k are in the reciprocal axes of the conventional cell."], "values": {"band_gap_eV": 5.07, "gap_type": "indirect", "valence_top_at": "near k = (0, 0.19, 0.5)", "conduction_bottom_at": "Γ", "least_direct_gap_eV": 5.23, "least_direct_gap_at": "Γ", "band_gap_with_spin_orbit_eV": 5.06}, "structure": {"cell": {"a": 8.687, "b": 3.985, "c": 14.473}, "sites": [["K", "4c", 0.0766, 0.25, 0.1771], ["Cd", "4c", 0.3282, 0.25, 0.9441], ["Cl", "4c", 0.2034, 0.25, 0.7873], ["Cl", "4c", 0.3372, 0.25, 0.5104], ["Cl", "4c", 0.4776, 0.25, 0.1043]], "relaxed_in": "r²SCAN+rVV10", "starting_structure": "a calculated one from the Materials Project"}, "ground_state": {"method": "r²SCAN+rVV10", "program": "dft", "energy_above_hull_meV_per_atom": 0, "band_gap_eV": 4.28, "magnetic_order": "none"}, "notes_on_the_results": {"notes": ["The gap with spin–orbit coupling is HSE06's, less the 0.01 eV that the coupling takes from the gap in r²SCAN on this structure."]}, "run_times": {"this_property": ["HSE06 single point with band energies (20 atoms, 18 k-points, bands at 7 k-points): 41 s on 16 vCPUs (AMD EPYC).", "r²SCAN single point, 2 runs (20 atoms): 17 s (20 k-points) and 27 s (84 k-points) on 4 vCPUs (AMD EPYC).", "r²SCAN single point with band energies (20 atoms, 20 k-points, bands at 45 k-points): 12 s on 16 vCPUs (AMD EPYC).", "r²SCAN single point with band energies, 2 runs (20 atoms, 20 k-points): 19 s (bands at 15 k-points) and 20 s (bands at 17 k-points) on 4 vCPUs (AMD EPYC).", "r²SCAN+SOC single point with band energies (20 atoms, 20 k-points, with a search for the band edges over many further k-points): 32 s on 16 vCPUs (AMD EPYC).", "Together these used 28 vCPU-minutes.", "Of these, the runs added for a study of the band edges with spin–orbit coupling (methods run: r²SCAN, r²SCAN+SOC) used 17 vCPU-minutes.", "A calculation may also rest on runs that weren't added for it."]}}